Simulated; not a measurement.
{"formula": "La2AuAl", "space_group": "P4/mmm", "property": "optical response and colour of a metal", "method": {"name": "r²SCAN", "program": "dft", "known_error": "In our tests on 21 metals, its reflectance near 633 nm missed the measured one by 4 percentage points in the median, but by 19 to 28 in copper, TiN and AuAl₂, and in an earlier test by 38 in VN."}, "notes": ["The spectrum is that of independent particles, without local fields or spin–orbit coupling. The free electrons' damping isn't calculated, but taken as 0.1 eV. The transitions between bands are smeared by 0.1 eV, and their lifetimes, which would smooth peaks and dips, are left out.", "A reflectance is a flat surface's at normal incidence, and the colour is that of its mirror reflection in daylight. They and ε are means over polarisations. The film is free-standing and has that mean ε, and the sunlight is AM1.5G. The sphere is far smaller than the wavelength, and a value for a range is a mean over photon energy.", "r²SCAN puts the filled d bands of Au too high, so any transitions from them begin too low, in a true metal by some tenths of an eV. r²SCAN misplaces the f levels of La, so the transitions from or to them are unreliable.", "The lowest plasmon is taken as the first energy at which ε₁ rises through zero with an ε₂ under 2, or under 5 if that zero is sharp. The strongest peak of energy loss can lie far higher. Over 8 eV ε₁ often grazes zero, so the plasmon can be many eV wide, and another zero could have counted. Its energy hasn't been tested against measurement."], "values": {"unscreened_plasma_energy_of_free_electrons_eV": 4.12, "polarisation_of_plasmon_and_onset": "none, as they are those of the mean ε", "lowest_plasmon_eV": 11.66, "interband_onset_eV": null, "reflectance_percent": {"450 nm": 60, "550 nm": 64, "633 nm": 62, "650 nm": 62}, "permittivity_at_633_nm": {"ε1": -6.4, "ε2": 22}, "interband_ε2": {"0.5 eV": 29, "0.75 eV": 33, "1 eV": 32, "1.25 eV": 37, "1.5 eV": 35, "2 eV": 22, "3 eV": 8.0, "5 eV": 7.3}, "plasmonic_quality_−ε1/ε2_at_633_nm": 0.29, "colour_CIELAB": {"L*": 83, "a*": -1, "b*": 3, "C*": 3}, "sunlight_absorbed_by_an_opaque_piece_percent": 38, "daylight_through_a_10_nm_film_percent": 24, "width_of_hyperbolic_range_eV": 0.0, "absorption_of_a_small_sphere_in_water_um2_per_um3": {"400 to 700 nm": 20, "700 to 1350 nm": 4.2}, "mean_interband_ε2_from_800_to_2500_nm": 34}, "structure": {"cell": {"a": 3.716, "c": 7.921}, "sites": [["La", "2g", 0, 0, 0.2446], ["Au", "1c", 0.5, 0.5, 0], ["Al", "1d", 0.5, 0.5, 0.5]], "relaxed_in": "r²SCAN", "starting_structure": "a calculated one from the Alexandria database"}, "ground_state": {"method": "r²SCAN", "program": "dft", "energy_above_hull_meV_per_atom": 80, "magnetic_order": "none"}, "notes_on_the_results": {"notes": ["The mean ε₁ first rises through zero at 0.74 eV, but with an ε₂ of 37 that is too damped to count as a plasmon. The lowest zero that is sharp, or has little loss, is the plasmon at 11.66 eV.", "Up to 8 eV, the mean ε₂ of the transitions between bands has local peaks of 42 at 1.4 eV and 7.8 at 5.1 eV. It is already over 1 at 0.3 eV, the lowest energy that is looked at, so no onset is given. A clear window, in which it stays under 1 just above the plasmon, is looked for only where the plasmon lies under 5 eV.", "At 633 nm, depending on the polarisation, it reflects 63% across c and 58% along c, a contrast of 5 points.", "Between 0.5 and 5 eV, a small sphere of it in water absorbs with its most prominent peak at 3.96 eV, where its cross-section for each volume is 65 μm² per μm³ and ε is −0.76 + 4.2i for the polarisation that absorbs most. The sphere's plasmon needs ε₁ near −3.5 and a small ε₂.", "From 4.07 eV to 5.44 eV, ε₁ is negative for one polarisation and positive for another, and that is the widest of several such stretches. But to count as hyperbolic it has to be larger in size than ε₂ in both, and no such range is 0.05 eV wide. Within that stretch it comes nearest at 4.24 eV, where ε is −0.92 + 6.2i across c and 0.64 + 4.9i along c."]}, "run_times": {"this_property": ["r²SCAN single point with independent-particle optics (4 atoms, 512 k-points, 79 bands, k·p interpolation between the k-points): 54 s on 4 vCPUs (AMD EPYC)."]}}